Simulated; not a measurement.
{"formula": "RbCdSb", "space_group": "P6_3/mmc", "property": "Bader charges", "method": {"name": "r²SCAN+rVV10, with Bader's analysis of the density", "program": "our DFT code", "known_error": "In our tests on over 100 crystals, our DFT code's and VASP's mean charges of an element differed by 0.01 e in the median, and by about 0.3 e at most, in perchlorates, where our DFT code's match a calculation with all the electrons."}, "notes": ["A Bader charge is not an oxidation state: in a salt it's usually smaller, and in an alloy it also counts how the atoms share the space.", "Our own script averages the atoms' charges, and gives any maximum of the density on a bond between two like atoms of a non-metal or metalloid to those atoms.", "The values leave out spin–orbit coupling.", "The remaining notes are on the crystal's structure and ground state.", "The ground state's two gaps alone don't show whether spin–orbit coupling has inverted the bands.", "With spin–orbit coupling a gap in r²SCAN+rVV10 is usually too narrow, unless the bands are inverted, so it needn't be nearer the real one than the gap without."], "caution": "The crystal's structure or ground state is in some doubt; see the notes after the results.", "values": {"mean_charges_e": {"Rb": 0.75, "Cd": 0.16, "Sb": -0.92}, "mean_basin_volumes_Å3": {"Rb": 30.3, "Cd": 30.3, "Sb": 48.4}}, "structure": {"cell": {"a": 4.831, "c": 10.785}, "sites": [["Rb", "2a", 0, 0, 0], ["Cd", "2c", "1/3", "2/3", 0.25], ["Sb", "2d", "1/3", "2/3", 0.75]], "relaxed_in": "r²SCAN+rVV10", "starting_structure": "a calculated one from the Open Quantum Materials Database"}, "ground_state": {"method": "r²SCAN+rVV10", "program": "our DFT code", "energy_above_hull_meV_per_atom": 13, "magnetic_order": "none"}, "notes_on_the_results": {"notes": ["The remaining notes are on the crystal's structure and ground state.", "The crystal lies 13 meV per atom above another structure of this formula, one built by analogy with a form of KCdSb, in space group P4/nmm.", "In r²SCAN+rVV10, a gap as narrow as this crystal's is often half the real one, or less."]}, "run_times": {"this_property": ["Our DFT code, r²SCAN+rVV10 single point with Bader charges (6 atoms, 256 k-points): 16 s on 4 vCPUs (Intel Xeon)."]}}